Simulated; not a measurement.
{"formula": "ScAg2In4", "space_group": "P4/mmm", "property": "orbital make-up of the electronic states", "method": {"name": "r²SCAN, with Löwdin's projections of the states", "program": "our DFT code", "known_error": "In our tests on 61 crystals, our DFT code and VASP agreed within 0.05 eV on a centre and 1 point on a share nine times in ten, but another choice of orbitals often changes a share by 10 to 60% of itself, and typically moves a centre by 0.1 eV, or by 0.3 for an early metal's d and 0.7 for a metal's p."}, "notes": ["Our DFT code projects the states on free atoms' orbitals, made orthogonal by Löwdin's method, and our own script averages over energy, so counts and shares are approximate.", "A shell's centre is the mean energy of the middle 80% of its filled states, over all its element's atoms, and its marks are the means around their 10% and 90% points. Its count includes its share of the bonds, so a formally empty shell has one too.", "Energies are from the Fermi level, and states are counted down to −12 eV, or −17 for Sc 3d, In 5s and In 5p. A shell may have gaps between its marks, so its centre is a mean and needn't be a level. Weight in a distant band can pull a mark far out, and the centre too.", "Densities of states are of both spins, and are converged to about 5%, except beside narrow peaks and in dips. Those at the Fermi level are averaged over about 0.1 eV, so beside a steep edge they take in its tail.", "The rest of the states lies in shells that aren't named, such as most elements' outer s, or in no orbital, as between the atoms. Most metals' empty p shells aren't projected on, so their neighbours' counts and shares take in part of that weight.", "The d shell of Sc is wide enough to take in part of the neighbours' states, so its weight in the filled states and at the Fermi level can be too high.", "These states are calculated without spin–orbit coupling, which would split In 5p."], "structure": {"cell": {"a": 4.662, "c": 7.107}, "sites": [["Sc", "1a", 0, 0, 0], ["Ag", "1b", 0, 0, 0.5], ["Ag", "1c", 0.5, 0.5, 0], ["In", "4i", 0, 0.5, 0.271]], "relaxed_in": "r²SCAN", "starting_structure": "a calculated one from the Alexandria database"}, "values": {"filled_shells": {"Sc 3d": {"electrons_per_atom": 2.1, "centre_eV": -1.65, "lower_mark_eV": -5.3, "upper_mark_eV": -0.2}, "Ag 4d": {"electrons_per_atom": 9.7, "centre_eV": -5.43, "lower_mark_eV": -6.3, "upper_mark_eV": -4.4}, "In 5s": {"electrons_per_atom": 1.2, "centre_eV": -5.71, "lower_mark_eV": -8.4, "upper_mark_eV": -1.7}, "In 5p": {"electrons_per_atom": 2.2, "centre_eV": -3.16, "lower_mark_eV": -7.1, "upper_mark_eV": -0.6}}, "states_at_the_fermi_level_per_eV_per_atom": 0.34, "mean_states_per_eV_per_atom_in_ranges_from_the_fermi_level": {"−1.5 to 0 eV": 0.42, "−0.3 to 0 eV": 0.45, "0 to 0.3 eV": 0.27, "0 to 1.5 eV": 0.37}, "shares_at_the_fermi_level_percent": {"In 5p": 47, "Sc 3d": 35, "In 5s": 9, "Ag 4d": 6, "the rest": 4}, "states_at_the_fermi_level_per_eV_per_atom_of_its_element": {"Sc 3d": 0.85, "Ag 4d": 0.067, "In 5s": 0.051, "In 5p": 0.28}}, "ground_state": {"method": "r²SCAN", "program": "our DFT code", "energy_above_hull_meV_per_atom": 21, "magnetic_order": "none"}, "notes_on_the_results": {"notes": ["Within 1.5 eV of the Fermi level the density of states, per eV and atom and averaged over about 0.1 eV, is highest (0.71) at the upper end of that range. Within 1.5 eV of the Fermi level it is lowest (0.26) at +0.20 eV."]}, "run_times": {"this_property": ["Our DFT code, r²SCAN single point with density of states (7 atoms, 320 k-points, 1,960-point k-mesh for the density of states): 44 s on 4 vCPUs (AMD EPYC)."]}}